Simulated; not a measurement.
{"formula": "La4RuPd3", "space_group": "Pmm2", "property": "Bader charges", "method": {"name": "r²SCAN, with Bader's analysis of the density", "program": "our DFT code", "known_error": "In our tests on over 100 crystals, our DFT code's and VASP's mean charges of an element differed by 0.01 e in the median, and by about 0.3 e at most, in perchlorates, where our DFT code's match a calculation with all the electrons."}, "notes": ["Sites are numbered by element in the order of the structure's list, and are given only where an element's atoms differ by 0.05 e or more.", "A Bader charge is not an oxidation state: in a salt it's usually smaller, and in an alloy it also counts how the atoms share the space.", "Our own script averages the atoms' charges, and gives any maximum of the density on a bond between two like atoms of a non-metal or metalloid to those atoms.", "Electrons between the atoms, as in an electride, count as an atom's unless the density has a maximum there."], "values": {"mean_charges_e": {"La": 1.3, "Ru": -1.34, "Pd": -1.29}, "charges_of_unlike_sites_e": {"La1": 1.17, "La2": 1.41, "La3": 1.37, "La4": 1.26, "Pd1": -1.37, "Pd2": -1.27, "Pd3": -1.22}, "mean_basin_volumes_Å3": {"La": 23.1, "Ru": 25.9, "Pd": 27.2}}, "structure": {"cell": {"a": 3.958, "b": 4.666, "c": 10.813}, "sites": [["La", "1a", 0, 0, 0], ["La", "1b", 0, 0.5, 0.2908], ["La", "1c", 0.5, 0, 0.5337], ["La", "1d", 0.5, 0.5, 0.7977], ["Ru", "1a", 0, 0, 0.7723], ["Pd", "1b", 0, 0.5, 0.5744], ["Pd", "1c", 0.5, 0, 0.2442], ["Pd", "1d", 0.5, 0.5, 0.0791]], "relaxed_in": "r²SCAN", "starting_structure": "a calculated one from the Alexandria database"}, "ground_state": {"method": "r²SCAN", "program": "our DFT code", "energy_above_hull_meV_per_atom": 2, "magnetic_order": "none"}, "run_times": {"this_property": ["Our DFT code, r²SCAN single point with Bader charges (8 atoms, 432 k-points): 47 s on 4 vCPUs (AMD EPYC)."]}}